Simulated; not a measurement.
{"material": "amorphous SiO₂/largely crystalline HfO₂ with an oxide layer of 50% La and 50% Zr, at 3.6×10¹⁴ cations/cm²", "family": "thinner and thicker dipole layers between amorphous silica and largely crystalline hafnia", "design": {"dopant": "La", "codopant": "Zr", "share": 50, "cations": 4}, "added_cations_1e14_per_cm2": {"La": 1.81, "Zr": 1.81}, "method": "Learned potentials made this structure. NEP89 quenched the two films, and PET-MAD relaxed them, and then, with every mass set to 25 u, melted the middle of the stack at 5000 K, held it at 3200 K for 4.5 ps, cooled it to 1400 K in 9 ps and then to 100 K, and relaxed it. r²SCAN at 500 eV (PAW, Γ point, dipole correction) then relaxed it for up to 12 steps, towards 0.12 eV/Å. Atoms tagged 0 stayed where the potentials put them, and those tagged 2 moved as one body. The undoped stacks' and crystalline oxides' values were calculated beforehand in the DFT code, with the same PAW files. A threshold shift is the vacuum step of a blank, which is the same stack with a layer of HfO₂, less this stack's. The blank's layer has as many cations as this one. What HSE06 adds to the blank is taken from a blank with eight. No cell was tested for whether bonds still join the silica to the hafnia.", "check_against_measurements": "At this dose the method failed its check. With La, Al and Y, mean shifts from the blank were 0.165 V off, where predicting no shift gives 0.166, though the three came out in the measured order. From the stack with no layer, which wasn't the check's zero, they were 0.05 V off. The measured values were interpolated or scaled from other doses, and the other elements and quantities are unchecked at this one. Measured with La alone, in other stacks: −55 mV for each 10¹⁴/cm² (Suarez-Segovia et al., IEEE Electron Device Letters), and −0.35 V from a cap of unknown dose (Sato et al., VLSI Symposium 2008). No measured shift was compared for Zr.", "limits": "There is no silicon channel, gate metal or fixed charge, and the layer was put at the interface by hand. The potentials have no explicit long-range electrostatics. PET-MAD's energies favour large dipoles more than r²SCAN's do, so it probably exaggerates differences between layers. The slab's free faces can set its gap. The melt's height is fixed by an assumed volume for each oxide, which the added thickness mostly repeats.", "note": "This is one small glass. Its step scatters from glass to glass by 0.6 to 1.2 V, depending on the layer, so only the mean of many is a prediction. A state's shares are as the DFT code divides it among the atoms, and another division would give other shares.", "zero_of_the_shifts": "The blank only adds HfO₂ to HfO₂, which should shift nothing, yet its vacuum step lies 0.21 ± 0.05 V from that of the stack with no layer, for an unknown cause. So the zero of these shifts is unsure by about that much, and those from the blank were mostly more negative than the measured ones.", "threshold_shift_of_all_cells_V": {"mean": -0.257, "standard_error": 0.071, "cells": 127, "mean_from_the_stack_with_no_layer": -0.046}, "r2SCAN": {"vacuum_step_hafnia_less_silica_eV": -0.961, "slab_gap_eV": 4.189, "highest_filled_state_shares": {"Si": 0.01, "O": 0.95, "Hf": 0.03, "La": 0.01, "Zr": 0.01}, "lowest_empty_state_shares": {"Si": 0.0, "O": 0.41, "Hf": 0.58, "La": 0.01, "Zr": 0.0}, "threshold_shift_V": -0.64, "largest_force_left_eV_per_angstrom": 0.099, "dopants": {"La": {"effective_coordination_number": 4.95, "oxygen_bond_angstrom": 2.402, "share_of_its_oxygens_on_Si": 0.6, "share_of_its_oxygens_on_Hf": 0.6}, "Zr": {"effective_coordination_number": 5.37, "oxygen_bond_angstrom": 2.104, "share_of_its_oxygens_on_Si": 0.45, "share_of_its_oxygens_on_Hf": 0.64}}, "Si_O_Si_bridges": 43, "oxygens_on_one_Si": 10, "O_O_bonds": 0}, "structure_from_the_learned_potentials": {"cell_angstrom": [10.5, 10.5, 28.0], "elements": "Si Si O O Si O O Si O Si Si Si O O O O Si Si O O O O Si O O O O O Si O Si O O O O O Si O Si O Si O O O O O O O O O Si O Si Si Si Si O Si O O O O O Si Si O O O O O O Si O O O O O O Hf O O O O O Hf O O Hf O Hf O O Hf O O O Hf Hf O Hf Hf O O Hf O O O O Hf Hf O Hf Hf Hf O O O O Hf O O O O O O O Hf O Hf Hf O O Hf O O O O Hf Hf Hf O Hf O O O O O O O La O La Zr Zr O", "tags": "10011110111001011101001010100101101010011100011111101000111000010011101011221221211222222111112112122221121222212121111222111111212221212121112211111111111", "positions_angstrom": [[7.097, 0.652, 13.878], [10.06, 7.42, 6.362], [2.42, 7.739, 7.5], [3.509, 8.149, 9.923], [1.388, 1.917, 14.896], [0.41, 3.484, 9.349], [4.738, 7.15, 12.18], [6.4, 3.985, 6.908], [5.855, 0.422, 10.863], [1.308, 7.588, 13.757], [8.924, 1.18, 11.566], [7.18, 6.887, 6.056], [9.618, 8.591, 7.414], [5.505, 0.412, 13.452], [2.889, 2.609, 8.425], [0.462, 9.319, 9.676], [0.25, 3.614, 10.943], [6.502, 4.435, 9.615], [6.654, 5.325, 5.966], [9.926, 4.955, 11.246], [2.307, 5.9, 5.705], [6.117, 7.909, 5.325], [3.561, 8.045, 11.572], [0.992, 3.598, 6.899], [4.796, 4.662, 9.699], [8.722, 7.001, 5.496], [9.29, 7.485, 10.874], [6.251, 1.048, 8.472], [8.091, 9.01, 7.779], [7.919, 9.786, 13.888], [3.432, 8.661, 8.351], [1.828, 0.821, 10.687], [2.604, 1.206, 15.777], [0.709, 1.144, 8.346], [6.451, 2.982, 10.328], [4.889, 4.062, 7.478], [8.707, 6.033, 11.381], [2.571, 5.163, 8.179], [4.986, 8.916, 5.95], [1.79, 3.425, 11.49], [1.461, 0.049, 9.285], [9.433, 10.136, 11.58], [0.806, 8.001, 5.458], [0.138, 6.085, 7.123], [6.625, 2.439, 6.327], [3.814, 9.619, 12.108], [8.283, 1.318, 10.093], [7.019, 1.223, 15.341], [10.042, 2.332, 11.652], [7.385, 5.494, 10.499], [2.237, 1.894, 11.855], [2.778, 10.134, 8.343], [9.494, 9.026, 10.375], [1.266, 2.675, 8.234], [3.678, 4.028, 8.545], [6.469, 0.862, 6.848], [2.166, 7.635, 12.337], [4.747, 0.441, 12.008], [7.83, 1.54, 12.714], [7.447, 4.266, 8.108], [7.717, 10.283, 6.792], [4.834, 8.659, 7.556], [3.55, 8.438, 5.264], [6.697, 1.449, 9.934], [1.484, 5.181, 6.953], [7.299, 7.582, 7.542], [0.366, 8.922, 13.83], [8.222, 9.303, 9.364], [1.684, 1.556, 13.333], [5.354, 0.035, 5.923], [3.858, 1.783, 11.915], [2.321, 7.546, 5.886], [2.768, 9.392, 17.141], [8.166, 2.608, 17.238], [3.758, 4.301, 22.685], [6.203, 7.796, 22.733], [7.952, 0.759, 19.065], [6.523, 6.044, 20.921], [7.64, 0.796, 21.201], [2.699, 7.745, 19.05], [3.802, 6.04, 20.725], [0.12, 0.966, 15.388], [5.409, 9.816, 16.953], [9.057, 9.543, 20.724], [7.64, 4.295, 21.207], [9.011, 7.796, 22.682], [3.757, 0.796, 22.676], [2.392, 7.793, 21.203], [6.198, 0.791, 22.726], [1.357, 4.342, 17.198], [5.229, 7.841, 18.581], [10.458, 4.392, 18.734], [9.25, 9.417, 18.606], [7.428, 4.75, 15.199], [9.005, 0.798, 22.677], [5.29, 0.84, 18.926], [1.543, 7.664, 17.302], [10.305, 6.043, 22.31], [0.021, 7.706, 18.751], [2.392, 4.295, 21.207], [5.056, 9.541, 22.304], [6.522, 2.546, 20.919], [1.277, 9.544, 20.923], [6.817, 4.318, 17.259], [2.698, 5.967, 17.149], [6.202, 4.291, 22.736], [0.377, 6.28, 13.916], [9.05, 2.549, 20.725], [5.054, 6.042, 22.312], [2.388, 0.796, 21.205], [3.801, 2.552, 20.726], [9.298, 6.064, 18.648], [7.643, 7.793, 21.206], [4.266, 2.614, 18.706], [1.272, 6.043, 20.916], [10.423, 0.567, 18.828], [5.291, 4.343, 18.946], [8.702, 7.708, 15.271], [9.503, 2.485, 18.678], [9.009, 4.301, 22.682], [3.804, 9.541, 20.72], [1.271, 2.544, 20.915], [2.732, 0.837, 18.92], [5.511, 5.93, 16.966], [2.729, 4.065, 18.814], [8.01, 9.612, 16.986], [1.354, 0.518, 17.349], [7.908, 7.837, 19.057], [10.304, 9.543, 22.312], [4.171, 6.022, 18.554], [0.953, 7.791, 22.732], [0.948, 0.796, 22.734], [5.054, 2.544, 22.311], [5.503, 2.652, 17.082], [0.952, 4.292, 22.733], [7.93, 4.382, 19.066], [3.761, 7.794, 22.675], [4.163, 9.626, 18.641], [10.302, 2.544, 22.309], [6.621, 7.822, 17.048], [0.768, 2.44, 17.569], [6.766, 0.948, 17.337], [6.528, 9.542, 20.913], [9.051, 6.046, 20.724], [1.298, 3.496, 15.29], [5.748, 7.924, 15.205], [8.024, 6.156, 17.13], [2.295, 7.788, 15.074], [0.188, 9.306, 16.887], [3.988, 9.522, 15.054], [8.201, 6.106, 12.919], [6.02, 6.201, 13.796], [9.198, 5.907, 15.037], [9.509, 9.595, 15.058], [0.128, 5.98, 16.731]]}, "structure_after_r2SCAN": {"cell_angstrom": [10.5, 10.5, 28.0], "elements": "Si Si O O Si O O Si O Si Si Si O O O O Si Si O O O O Si O O O O O Si O Si O O O O O Si O Si O Si O O O O O O O O O Si O Si Si Si Si O Si O O O O O Si Si O O O O O O Si O O O O O O Hf O O O O O Hf O O Hf O Hf O O Hf O O O Hf Hf O Hf Hf O O Hf O O O O Hf Hf O Hf Hf Hf O O O O Hf O O O O O O O Hf O Hf Hf O O Hf O O O O Hf Hf Hf O Hf O O O O O O O La O La Zr Zr O", "tags": "10011110111001011101001010100101101010011100011111101000111000010011101011221221211222222111112112122221121222212121111222111111212221212121112211111111111", "positions_angstrom": [[7.301, 0.299, 13.668], [10.06, 7.42, 6.362], [2.42, 7.739, 7.5], [3.589, 8.118, 9.892], [1.498, 1.543, 14.736], [0.457, 3.497, 9.352], [4.763, 7.104, 12.225], [6.4, 3.985, 6.908], [5.906, 0.418, 10.861], [1.341, 7.386, 13.595], [9.019, 1.168, 11.467], [7.18, 6.887, 6.056], [9.618, 8.591, 7.414], [5.652, 0.3, 13.45], [2.889, 2.609, 8.425], [0.51, 9.264, 9.598], [0.323, 3.626, 10.943], [6.523, 4.42, 9.604], [6.654, 5.325, 5.966], [10.0, 4.979, 11.165], [2.307, 5.9, 5.705], [6.117, 7.909, 5.325], [3.627, 7.987, 11.532], [0.992, 3.598, 6.899], [4.81, 4.627, 9.701], [8.722, 7.001, 5.496], [9.324, 7.477, 10.835], [6.251, 1.048, 8.472], [8.091, 9.01, 7.779], [8.025, 9.392, 13.472], [3.432, 8.661, 8.351], [1.925, 0.805, 10.597], [2.767, 0.745, 15.451], [0.709, 1.144, 8.346], [6.502, 2.977, 10.346], [4.889, 4.062, 7.478], [8.762, 6.021, 11.324], [2.571, 5.163, 8.179], [4.986, 8.916, 5.95], [1.857, 3.372, 11.492], [1.465, 0.032, 9.248], [9.604, 10.166, 11.472], [0.806, 8.001, 5.458], [0.138, 6.085, 7.123], [6.625, 2.439, 6.327], [3.901, 9.564, 12.085], [8.335, 1.319, 10.013], [7.652, 0.644, 15.173], [10.05, 2.38, 11.624], [7.401, 5.488, 10.478], [2.298, 1.82, 11.802], [2.778, 10.134, 8.343], [9.552, 9.005, 10.327], [1.266, 2.675, 8.234], [3.678, 4.028, 8.545], [6.469, 0.862, 6.848], [2.189, 7.579, 12.183], [4.823, 0.396, 12.032], [7.906, 1.389, 12.62], [7.447, 4.266, 8.108], [7.717, 10.283, 6.792], [4.834, 8.659, 7.556], [3.55, 8.438, 5.264], [6.742, 1.442, 9.926], [1.484, 5.181, 6.953], [7.299, 7.582, 7.542], [0.354, 8.66, 13.739], [8.243, 9.297, 9.361], [1.615, 1.291, 13.141], [5.354, 0.035, 5.923], [3.921, 1.736, 11.988], [2.321, 7.546, 5.886], [3.12, 8.971, 16.907], [8.505, 2.204, 17.017], [4.183, 3.859, 22.436], [6.628, 7.353, 22.484], [8.341, 0.362, 18.842], [6.948, 5.601, 20.672], [8.065, 0.353, 20.952], [3.101, 7.31, 18.789], [4.227, 5.598, 20.476], [0.218, 0.654, 15.266], [5.773, 9.38, 16.67], [9.482, 9.101, 20.475], [8.066, 3.852, 20.958], [9.436, 7.353, 22.433], [4.182, 0.354, 22.427], [2.817, 7.35, 20.954], [6.624, 0.348, 22.477], [1.682, 3.968, 16.962], [5.619, 7.392, 18.316], [10.833, 3.984, 18.5], [9.654, 8.981, 18.387], [7.656, 4.378, 14.921], [9.43, 0.355, 22.428], [5.668, 0.395, 18.69], [1.85, 7.264, 17.041], [10.73, 5.601, 22.061], [0.411, 7.279, 18.541], [2.817, 3.852, 20.958], [5.482, 9.099, 22.055], [6.947, 2.103, 20.67], [1.702, 9.102, 20.674], [7.144, 3.866, 17.066], [3.032, 5.571, 16.862], [6.627, 3.848, 22.487], [0.468, 6.034, 13.684], [9.476, 2.106, 20.476], [5.479, 5.6, 22.063], [2.814, 0.353, 20.956], [4.226, 2.109, 20.477], [9.656, 5.646, 18.402], [8.068, 7.351, 20.957], [4.62, 2.16, 18.448], [1.698, 5.6, 20.667], [10.799, 0.156, 18.619], [5.676, 3.877, 18.672], [8.74, 7.421, 15.228], [9.882, 2.074, 18.436], [9.434, 3.859, 22.433], [4.23, 9.099, 20.471], [1.697, 2.102, 20.666], [3.121, 0.408, 18.668], [5.829, 5.471, 16.711], [3.129, 3.672, 18.547], [8.339, 9.24, 16.844], [1.706, 0.089, 17.14], [8.319, 7.382, 18.803], [10.729, 9.1, 22.063], [4.512, 5.585, 18.285], [1.378, 7.349, 22.483], [1.373, 0.353, 22.485], [5.479, 2.101, 22.062], [5.844, 2.175, 16.796], [1.377, 3.849, 22.484], [8.318, 3.942, 18.838], [4.186, 7.352, 22.426], [4.551, 9.152, 18.378], [10.728, 2.102, 22.06], [6.977, 7.371, 16.724], [1.174, 2.033, 17.366], [7.136, 0.512, 17.164], [6.953, 9.1, 20.664], [9.476, 5.603, 20.475], [1.55, 3.132, 15.096], [5.935, 7.396, 14.975], [8.339, 5.65, 16.903], [2.389, 7.478, 14.871], [0.493, 8.916, 16.665], [4.272, 9.014, 14.792], [8.26, 5.999, 12.855], [6.057, 5.652, 13.579], [9.331, 5.631, 14.855], [9.486, 9.395, 14.934], [0.418, 5.61, 16.496]]}, "run_times": ["melt and quench of 2 cells with the learned potential PET-MAD, 64 runs (155 atoms): 3,767 to 5,596 s each on 4 vCPUs (AMD EPYC, Intel Xeon).", "r²SCAN relaxation, 128 runs (155 atoms): 109 to 782 s each on 16 vCPUs (AMD EPYC, Intel Xeon).", "HSE06 single point, 3 runs (155 atoms): 532 to 714 s each on 16 vCPUs (AMD EPYC, Intel Xeon)."]}